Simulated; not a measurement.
{"formula": "Na2PbI4", "space_group": "Cmmm", "property": "point defect", "of": {"defect": "interstitial H"}, "method": {"name": "HSE06 supercell at one k-point, with the atoms held where r²SCAN+rVV10 left them after a search in PBEsol, and corrected for its size", "program": "VASP 6.6.1, with our DFT code for the band gap and the permittivities, and pydefect 0.10.1 for the correction", "known_error": "Hydrogen's levels were 0.09 eV from measured ones on average in eight semiconductors, though in wide gaps it came out deep where a shallow state is also seen."}, "notes": ["Charges from +1 to −3 were calculated, in a supercell of 56 atoms whose images lie 12.8 Å apart. There, at one mean-value k-point, away from Γ, VASP relaxed 17 defect structures with PBEsol, and then, with r²SCAN+rVV10, the best at each charge that the defect held. A relaxation stops, often at its first step in the second functional, once it is predicted to gain under 4 meV more in the first or 8 meV in the second, and that gain is counted. One that runs out of steps may have up to 50 meV left. The size correction (after Kumagai and Oba) uses a static permittivity of 6.7 to 13.7 by axis.", "The study in r²SCAN has these doubts. A charge more negative than −1 would be unusual for this defect, and isn't counted. Its last electrons may be trapped on the host's atoms beside it. Whether a charge more negative than −1 is stable isn't known, since that turns on an energy that this method can't give. The hybrid ran only on its structures, so a level beside a charge of −2 isn't settled here either.", "Only its likeliest places were calculated, so a lower one may have been missed. Only the nearest neighbours are listed, so longer bonds may be left out.", "In such a compound of Pb, HSE06's gap may be too wide as well as too narrow, and the levels' depths err with it.", "The remaining notes are on the crystal's structure and ground state.", "Without spin–orbit coupling, the gap in r²SCAN+rVV10 of a halide of Tl or Pb is typically about 10% too narrow.", "With spin–orbit coupling a gap in r²SCAN+rVV10 is usually too narrow, so it needn't be nearer the real one than the gap without."], "caution": "Some of these results are doubtful; see the notes after them.", "structure": {"cell": {"a": 8.981, "b": 12.824, "c": 4.543}, "sites": [["Na", "4e", 0.25, 0.25, 0], ["Pb", "2c", 0.5, 0, 0.5], ["I", "4g", 0.2434, 0, 0], ["I", "4j", 0, 0.2481, 0.5]], "relaxed_in": "r²SCAN+rVV10", "starting_structure": "a calculated one from the Alexandria database"}, "values": {"host_band_gap_eV": 3.57, "stable_charges": [1, -1], "further_charges_may_be_stable": true, "transition_levels": [{"charges": "+1/-1", "above_valence_band_eV": 1.71, "below_conduction_band_eV": 1.86}]}, "ground_state": {"method": "r²SCAN+rVV10", "program": "our DFT code", "energy_above_hull_meV_per_atom": 2, "magnetic_order": "none"}, "notes_on_the_results": {"notes": ["VASP then ran HSE06 on six of the defect's structures and on the perfect cell, with the atoms held. Those are the states that were stable in r²SCAN or might become so, and the hybrid hasn't tested any other charge. The valence-band top is the perfect cell's highest level, moved by r²SCAN's step from its k-point to the true top, and the gap of 3.6 eV is HSE06's by our DFT code. These values leave out spin–orbit coupling, which narrows the ground state's gap by 0.64 eV.", "As the Fermi level rises through the gap, the defect's charge goes from +1 to −1. (+1/−1) lies 1.71 eV above the valence-band top and 1.86 eV below the conduction-band bottom. It takes more than one electron at once (negative U), and there the charge 0 lies 0.61 eV higher.", "Counting from the valence-band top, the study from r²SCAN+rVV10's energies, in the same gap, has (+1/−1) at 1.64 eV; (−1/−2) at 3.50 eV. Not all of that study's levels are settled.", "At a charge of +1, it has 2 I at 1.83 to 2.09 Å. At a charge of −1, it has 2 Pb at 2.14 Å and 2 Na at 2.71 Å.", "At a charge of −3 at least one starting structure didn't settle, or rearranged the whole cell, and is left out."]}, "run_times": {"this_property": ["Our DFT code, r²SCAN single point, 2 runs (7 atoms): 7 s (32 k-points) and 9 s (144 k-points) on 4 vCPUs (Intel Xeon).", "Our DFT code, r²SCAN single point with band energies, 3 runs (7 atoms): from 6 s (105 k-points, bands at 4 k-points) to 9 s (32 k-points, bands at 64 k-points) on 4 vCPUs, summing to 22 s.", "Our DFT code, HSE06 single point with band energies (7 atoms, 36 k-points, bands at 5 k-points): 66 s on 16 vCPUs (Intel Xeon).", "Our DFT code, r²SCAN DFPT Γ-point phonons, permittivity and Born charges with their ground state (7 atoms, 32 k-points, 150-point k-mesh for the density and further k-points of its own for the field's response): 26 s on 16 vCPUs (Intel Xeon).", "pydefect, finite-size charge corrections, 28 runs: 2 to 4 s each on 4 vCPUs, summing to 69 s.", "Its runs, timed or not, include those on the perfect crystal, and the semilocal search for the defect's structures."]}}